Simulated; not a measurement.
{"fragment": "CH3", "formula": "CH3", "covered_by": "(CH3)3CN*, 5 in the cell, or 3.0 a nm²", "face": "Mo(321)", "about": "Part of a network of reactions for the thermal atomic layer deposition of Mo on itself. The slab was cut from the crystal at rev-vdW-DF2's lattice (a = 3.149 Å), and is 8.2 Å thick, with its lowest 45% of atoms held. It has narrow (110) terraces, between close-packed steps. In rev-vdW-DF2's tests of this slab with Cl, CO and an adatom, a finer k-mesh than the energies' moved an energy of adsorption by up to 0.02 eV (0.9%), a wider cell (where the site was the same) by 0.010 eV (0.5%), and more held layers by 0.007 eV (0.4%), where the percentages are of those energies' mean size.", "method": "Plane-wave PAW DFT in our DFT code. rev-vdW-DF2 made the structures and vibrations, from starts that learned potentials proposed, and r²SCAN+rVV10, optB88-vdW and RPBE are single points on those structures. optB88-vdW is close kin to rev-vdW-DF2, so their agreement shows little. RPBE has no dispersion, so it binds large fragments too weakly, to the slab and to each other. A star marks what is adsorbed. Energies are electronic, with no zero-point energy unless they say so. PET-MAD ran with D3 dispersion. The slab is Mo99, with its lowest 45 atoms held, in a cell of 1.67 nm² by 27.5 Å, with a dipole correction. Its k-mesh is 2×2 shifted for structures and 2×2 shifted for energies, which are extrapolated from a Gaussian smearing of 0.2 eV. Each energy had a search for lower electronic states. rev-vdW-DF2's also tested for a magnet, and the other methods have spin only where it found one. In a bond or a structure the slab's atoms are marked (s) and the layer's (l), and z is from the slab's highest atom under the layer alone. Atoms count as bonded within 1.22 times the sum of their covalent radii plus 0.1 Å, and hollows of different stacking aren't told apart. Wavenumbers are with the slab held still, so by the reduced mass the stretch of a bond to one of its atoms is too low, by up to about half where that atom is much the lighter. The layer is held still too, so the stretch of a heavy atom's bond to one of its light atoms can be several times too low. The layer's copies are spectators, and whatever the equation names is added to them. Every structure has that same count, which stay whole on the slab but are arranged anew, and its energy is taken against the layer alone, as its own search arranged it, which needn't be the lowest way. What is added can squeeze the spectators into the rest of a small cell, which can cost more than on a wide face at this coverage. Only a metal atom that is added, bare or in a complex, may bond to spectators, and not if one of its ligands is their like. Any other bond to one counts as another species, and so as another step. Whether such a layer would form, or last at a process's temperature, isn't tested here.", "the_layer_alone_in_rev-vdW-DF2": {"copies_by_their_bonds": {"N to 3 Mo": 4, "N to 2 Mo": 1}}, "known_errors": ["Against 9 binding energies of H, O and small molecules on Ru, Rh and Ir, derived from measurements, the mean absolute error was 0.33 eV (29% of the mean size) in rev-vdW-DF2, 0.49 (43%) in r²SCAN+rVV10, 0.33 (29%) in optB88-vdW and 0.29 (25%) in RPBE. In rev-vdW-DF2, all of them were too strong. RPBE's error is mostly that of NH₃ and two alkanes, which it binds too weakly or not at all. In rev-vdW-DF2, 7 differences between them of over 0.2 eV (0.61 on average) were 25% off, and 100% had the right sign. So rev-vdW-DF2 missed our pass mark (0.2 eV and 25%, with differences under 50% off and 85% right in sign). Trends between faces are barely tested. No measured case had a halogen, a precursor or a large ligand, or was on Mo or a compound.", "That check is of clean faces. Among spectators only two values were checked, water's binding among O on Ru and CO's barrier to burning among O on Rh (with 0.44 of a layer, against the measured 0.5), and the mean absolute error was 0.18 eV (20% of the mean size) in rev-vdW-DF2, 0.33 (37%) in r²SCAN+rVV10, 0.18 (21%) in optB88-vdW and 0.27 (30%) in RPBE. These are too few for a pass.", "A lower arrangement may exist. A fragment that is no step's reactant has seldom had such a start.", "Of 161 random states and tops on covered faces, a search twice as long from another seed found one lower by over 0.1 eV for 29 (18%), by 1.12 eV at most, and only a higher one for 25. It found one for 1 of the 2 that had none.", "In 14 random cases with no spin in the narrower cells, VASP's r²SCAN+rVV10 gave the saddles' heights over their two ends within 0.008 eV of this program's on average (1.0% of their mean size), and 0.04 eV at worst."], "search": "The learned potential PET-MAD relaxed 65 starts, and then 32 changes to the lowest. Some were set aside, as a spectator broke up (9 starts); it broke up (1 start). Another learned potential relaxed the lowest again. DFT relaxed 4 of the proposed structures.", "reaction": "CH3(g) → CH3*", "its_energy_eV": {"covered": {"rev-vdW-DF2": -2.7, "r²SCAN+rVV10": -2.7, "optB88-vdW": -2.65, "RPBE": -1.89, "range": "0.81 eV, 33% of their mean size (0.05 eV without RPBE)", "signs": "agree"}, "clean": {"rev-vdW-DF2": -2.82, "r²SCAN+rVV10": -2.82, "optB88-vdW": -2.76, "RPBE": -2.34}}, "rise_from_the_clean_face_eV": {"rev-vdW-DF2": 0.12, "r²SCAN+rVV10": 0.12, "optB88-vdW": 0.11, "RPBE": 0.46, "range": "0.35 eV, 173% of their mean size (0.01 eV without RPBE)", "signs": "agree"}, "in_rev-vdW-DF2": {"bonded": "C to 2 Mo", "bonded_on_the_clean_face": "C to 2 Mo", "bonds_to_the_slab_Å": {"C1–Mo(s)": [2.26, 2.37]}, "own_bonds_Å": {"C1–H2": 1.12, "C1–H3": 1.11, "C1–H4": 1.1}, "bader_charge_e": -0.47, "bader_charges_e": {"C1": -0.48, "H2": -0.0, "H3": 0.02, "H4": -0.0}, "work_function_eV": {"the_layer_alone": 3.45, "with_it": 3.42}, "wavenumbers_cm-1": "161 216 261 392 440 568 1136 1316 1364 2809 2884 2981", "to_the_nearest_spectators_Å": ["H4–H(l) 1.98", "H4–H(l) 2.26", "H3–H(l) 2.49"], "structure_Å": "C1 0.00 0.00 1.73; H2 0.66 0.88 1.92; H3 -1.02 0.44 1.72; H4 0.09 -0.68 2.59; Mo(s) -0.71 -1.18 -0.06; Mo(s) 1.58 0.06 -0.04; H(l) 1.92 -1.07 3.23; H(l) 0.84 -2.76 2.15; H(l) -0.84 2.84 2.33"}, "notes": ["Some of the clean face's values are from a cell of another width."], "run_times": ["a search for a fragment's layers with the learned potential PET-MAD (225 atoms): 6,111 s on 16 vCPUs (AMD EPYC).", "anneals by molecular dynamics, and relaxations with a learned potential, and not DFT (169 atoms): 160 s on one shared H100.", "relaxations with a learned potential, and not DFT, 2 runs (169 to 173 atoms): 2 to 3 s each on one shared H100.", "rev-vdW-DF2 relaxation of a slab in our DFT code, 9 runs (169 to 173 atoms): 235 to 606 s each on 16 vCPUs (AMD EPYC, Intel Xeon).", "rev-vdW-DF2 single point on a slab in our DFT code, with a search for lower electronic states, 3 runs (169 to 173 atoms): 89 to 1,796 s each on 16 vCPUs (AMD EPYC, Intel Xeon).", "a search for a fragment's poses with the learned potential PET-MAD (103 atoms): 204 s on 16 vCPUs (Intel Xeon).", "a search for a fragment's poses among spectators with the learned potential PET-MAD (173 atoms): 760 s on 16 vCPUs (AMD EPYC).", "r²SCAN+rVV10 single point on a slab in our DFT code, with a search for lower electronic states, 2 runs (169 to 173 atoms): 445 to 481 s each on 16 vCPUs (AMD EPYC, Intel Xeon).", "optB88-vdW single point on a slab in our DFT code, with a search for lower electronic states, 2 runs (169 to 173 atoms): 103 to 110 s each on 16 vCPUs (AMD EPYC).", "RPBE single point on a slab in our DFT code, with a search for lower electronic states, 2 runs (169 to 173 atoms): 82 to 87 s each on 16 vCPUs (Intel Xeon).", "rev-vdW-DF2 force constants of an adsorbate by finite differences in our DFT code (173 atoms): 976 s on 16 vCPUs (AMD EPYC)."]}